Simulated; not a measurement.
{"formula": "La2OSe2", "space_group": "Cmc2_1", "property": "refractive index and optical absorption", "method": {"name": "r²SCAN+rVV10 by independent particles, moved to HSE06's gap, without excitons, local fields, phonons or spin–orbit coupling", "program": "dft", "known_error": "In our tests on 54 crystals with direct gaps over 1.2 eV, it missed the refractive index measured below the gap by 3% on average, while Abbe numbers were about a quarter too high, and absorption near the edge was often only half the measured."}, "notes": ["r²SCAN+rVV10 misplaces the f levels of La, so the transitions from or to them are unreliable.", "The onsets share the error of HSE06's gap. In our tests on 150 semiconductors to which it gave 1 to 4 eV, HSE06 missed the measured gap by 0.3 eV on average, and was up to about 1 eV too narrow in ionic ones.", "Coordinates of k are in the reciprocal axes of the conventional cell.", "The remaining notes are on the crystal's structure and ground state.", "The gap in r²SCAN+rVV10 is typically 20 to 30% too narrow, by our tests."], "caution": "Some of these results are doubtful; see the notes after them.", "structure": {"cell": {"a": 4.17, "b": 15.932, "c": 7.523}, "sites": [["La", "4a", 0, 0.0586, 0], ["La", "4a", 0, 0.3421, 0.1132], ["O", "4a", 0, 0.0971, 0.6847], ["Se", "4a", 0, 0.2942, 0.4958], ["Se", "4a", 0, 0.4592, 0.8044]], "relaxed_in": "r²SCAN+rVV10", "starting_structure": "a calculated one from the Alexandria database"}, "values": {"refractive_index_at_long_wavelengths": 2.47, "electronic_permittivity": 6.11, "refractive_index_at_589_nm": 2.63, "refractive_index_at_589_nm_by_polarisation": {"along a": 2.64, "along b": 2.61, "along c": 2.64}, "birefringence_at_long_wavelengths": 0.041, "birefringence_at_589_nm": 0.035, "abbe_number": 11, "onset_of_direct_absorption_at_1_per_μm_eV": 3.01, "onset_above_band_gap_eV": 0.24, "onset_of_direct_absorption_at_10_per_μm_eV": 3.4, "direct_absorption_at_589_nm_per_μm": 0, "efficiency_of_an_ideal_solar_cell_0.5_μm_thick_by_direct_absorption_percent": 4.0}, "ground_state": {"method": "r²SCAN+rVV10", "program": "dft", "energy_above_hull_meV_per_atom": 47, "magnetic_order": "none"}, "notes_on_the_results": {"notes": ["Every transition is moved up by 0.49 eV, which makes the least direct gap 2.98 eV, as in HSE06. The band gap in HSE06 is 2.77 eV, and without phonons nothing is absorbed between the two.", "The transition across r²SCAN+rVV10's least direct gap, at the zone-boundary point k = (0, 1, 0), is weak: its Kane energy 2|p|²/m is 0.70 eV, as a mean over polarisations (0.00 along a, 0.00 along b and 2.1 along c). The first transition at that point whose mean Kane energy is 1 eV or more lies 0.29 eV higher.", "Some polarisation reaches 1 per μm at 2.98 eV, and at 3.10 eV all of them do, a spread of 0.12 eV. By axis, it is first reached at 3.10 eV along a, 3.05 eV along b and 2.98 eV along c.", "Up to 10 eV, the mean ε₂, smoothed by 0.1 eV, has a peak of 9.0 at 5.4 eV.", "Sunlight (AM1.5G) offers 3.4 mA/cm² above the band gap of 2.77 eV, of which a film 500 nm thick on a mirror, with no reflection at its front, absorbs 1.8 by direct transitions. With only the radiative loss of a perfect absorber with that gap, a film's efficiency would be 4.0%.", "Spin–orbit coupling, which is left out, narrows the band gap by 0.06 eV, and may move the onsets by as much.", "The remaining notes are on the crystal's structure and ground state.", "Another structure of this formula, one from the Materials Project in space group P2_1/c, lies 47 meV per atom below the crystal."]}, "run_times": {"this_property": ["HSE06 single point with band energies (10 atoms, 48 k-points, bands at 1 k-point): 33 s on 16 vCPUs (Intel Xeon).", "r²SCAN+rVV10 single point with independent-particle optics (10 atoms, 80 k-points, 154 bands, k·p interpolation between the k-points): 4.0 min on 4 vCPUs (Intel Xeon).", "r²SCAN+rVV10 single point with independent-particle optics (10 atoms, 80 k-points, 1 k-point for the optics, 66 empty bands): 2.1 min on 4 vCPUs (Intel Xeon).", "Together these used 33 vCPU-minutes."]}}